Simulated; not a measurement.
{"formula": "Zr3SeCl7", "space_group": "P3m1", "property": "electric field gradients and quadrupole couplings", "method": {"name": "r²SCAN+rVV10", "program": "dft", "known_error": "In our tests on 74 crystals, none a known magnet or with a U, 83 quadrupole couplings lay typically 10% from the measured ones, but small ones can be far off, and in four salts with nearly degenerate d orbitals Fe's Mössbauer splittings were mostly 1.6 to 3 times too large."}, "notes": ["The gradients are for atoms at rest. Vzz is the tensor's principal value of largest size. A coupling is the size of eQVzz/h, for the isotope's tabulated quadrupole moment Q (Stone, IAEA, INDC(NDS)-0833, 2021). A site's number counts its element's sites in the structure's order.", "The remaining notes are on the crystal's structure and ground state.", "Without a U, the gap in r²SCAN+rVV10 of a compound with moments on an open d shell can be several times too narrow.", "r²SCAN+rVV10 can choose the wrong magnetic order, or give one to a crystal that really has none."], "caution": "The crystal's structure or ground state is in some doubt; see the notes after the results.", "values": {"sites": {"Zr": {"Vzz_1e21_V_per_m2": -3.58, "asymmetry": 0.05, "isotope": "91Zr", "quadrupole_coupling_size_MHz": 15.2, "highest_NQR_line_MHz": 4.56}, "Se": {"Vzz_1e21_V_per_m2": 1.14, "asymmetry": 0.05}, "Cl1": {"Vzz_1e21_V_per_m2": -1.68, "asymmetry": 0.1, "Vzz_axis": "along c", "isotope": "35Cl", "quadrupole_coupling_size_MHz": 3.32, "highest_NQR_line_MHz": 1.66}, "Cl2": {"Vzz_1e21_V_per_m2": -5.68, "asymmetry": 0.78, "Vzz_axis": "at 89° to its shortest bond (to Zr)", "isotope": "35Cl", "quadrupole_coupling_size_MHz": 11.2, "highest_NQR_line_MHz": 6.16}, "Cl3": {"Vzz_1e21_V_per_m2": -5.28, "asymmetry": 0.02, "Vzz_axis": "at 90° to its shortest bond (to Zr)", "isotope": "35Cl", "quadrupole_coupling_size_MHz": 10.4, "highest_NQR_line_MHz": 5.22}}}, "structure": {"cell": {"a": 7.231, "c": 6.188}, "sites": [["Zr", "3d", 0.1503, 0.8497, 0], ["Se", "1a", 0, 0, 0.2941], ["Cl", "1b", "1/3", "2/3", 0.7649], ["Cl", "3d", 0.4973, 0.5027, 0.2202], ["Cl", "3d", 0.8324, 0.1676, 0.7501]], "relaxed_in": "r²SCAN+rVV10", "starting_structure": "a calculated one from the Alexandria database"}, "ground_state": {"method": "r²SCAN+rVV10", "program": "dft", "energy_above_hull_meV_per_atom": 3, "magnetic_order": "antiferromagnetic"}, "notes_on_the_results": {"notes": ["By Löwdin's projections, Cl1's p orbital along the axis of Vzz holds 1.83 electrons, and the two across it 1.80 each on average; Cl2's p orbital along the axis of Vzz holds 1.87 electrons, and the two across it 1.77 each on average; Cl3's p orbital along the axis of Vzz holds 1.84 electrons, and the two across it 1.76 each on average. These counts move charge from anions to cations, so they compare only between sites with like neighbours, and to about 0.03 electron. In our tests an imbalance of under 0.2 electron followed the gradient poorly.", "The gradients are those of the magnetic state, whose order, uneven filling of the orbitals or slight distortion can give a site a gradient or an asymmetry that the structure's symmetry forbids. Where it makes a site's atoms differ, the largest is given. Vzz runs from −3.58 to −3.44 at Zr. An NQR line leaves out the hyperfine field of that order, which would split it.", "The remaining notes are on the crystal's structure and ground state.", "In its magnetic order, a distortion shifts atoms by up to 0.01 Å, which is averaged out in the structure that is given."]}, "run_times": {"this_property": ["r²SCAN+rVV10 single point with electric field gradients (22 atoms, 90 k-points, spin-polarised): 79 s on 16 vCPUs (Intel Xeon).", "r²SCAN+rVV10 single point (22 atoms, 90 k-points, spin-polarised): 75 s on 16 vCPUs (Intel Xeon).", "Together these used 41 vCPU-minutes."]}}